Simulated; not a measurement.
{"formula": "Rh2O3", "space_group": "Pbcn", "property": "point defect", "of": {"defect": "Mn on Rh's site"}, "method": {"name": "HSE06 supercell at one k-point, with the atoms held where r²SCAN left them after a search in PBEsol, and corrected for its size", "program": "VASP 6.6.1, with our DFT code for the band gap and the permittivities, and pydefect 0.10.1 for the correction", "known_error": "Twelve levels of V to Ni in five semiconductors, none an oxide or halide, lay 0.2 eV too near the valence band on average and up to 0.75."}, "notes": ["Charges from +4 to −2 were calculated, in a supercell of 80 atoms whose images lie 10.4 Å apart. There, at one mean-value k-point, away from Γ, VASP relaxed 38 defect structures with PBEsol, and then, with r²SCAN, the best at each charge that the defect held. A relaxation stops, often at its first step in the second functional, once it is predicted to gain under 4 meV more in the first or 8 meV in the second, and that gain is counted. One that runs out of steps may have up to 50 meV left. The size correction (after Kumagai and Oba) uses a static permittivity of 15.7 to 18.1 by axis.", "VASP then ran HSE06 on five of the defect's structures and on the perfect cell, with the atoms held. Those are the states that were stable in r²SCAN or might become so, with any other spin that lay lowest in PBEsol but that neither of the two could hold, and the hybrid hasn't tested any other charge. The valence-band top is the perfect cell's highest level, moved by r²SCAN's step from its k-point to the true top, and the gap of 2.5 eV is HSE06's by our DFT code.", "Only the nearest neighbours are listed, so longer bonds may be left out.", "In such a compound of Rh, HSE06's gap may be too wide as well as too narrow, and the levels' depths err with it.", "The remaining notes are on the crystal's structure and ground state.", "The measured crystal that matches it was made under high pressure, and may be only metastable at normal pressure."], "caution": "Some of these results are doubtful; see the notes after them.", "structure": {"cell": {"a": 7.265, "b": 5.183, "c": 5.389}, "sites": [["Rh", "8d", 0.1063, 0.2497, 0.0308], ["O", "4c", 0, 0.5511, 0.25], ["O", "8d", 0.1512, 0.1062, 0.3872]], "relaxed_in": "r²SCAN", "starting_structure": "a measured one from the Crystallography Open Database"}, "values": {"host_band_gap_eV": 2.54, "stable_charges": [1, 0, -1], "further_charges_may_be_stable": true, "transition_levels": [{"charges": "+1/0", "above_valence_band_eV": 0.26, "below_conduction_band_eV": 2.28}, {"charges": "0/-1", "above_valence_band_eV": 1.35, "below_conduction_band_eV": 1.19}]}, "ground_state": {"method": "r²SCAN", "program": "our DFT code", "energy_above_hull_meV_per_atom": 0, "magnetic_order": "none"}, "notes_on_the_results": {"notes": ["As the Fermi level rises through the gap, the defect's charge goes from +1 to 0, then −1. (+1/0) lies 0.26 eV above the valence-band top and 2.28 eV below the conduction-band bottom. (0/−1) lies 1.35 eV above the valence-band top and 1.19 eV below the conduction-band bottom.", "Counting from the valence-band top, the study from r²SCAN's energies, in the same gap, has (+1/0) at 1.18 eV; (0/−1) at 1.81 eV.", "At a charge of +1, with three unpaired electrons and 86% of the atoms' spin on one Mn, it has 6 O at 1.92 to 2.09 Å, where Rh had 6 O at 1.99 to 2.11 Å. At a charge of 0, with four unpaired electrons and 92% of the atoms' spin on one Mn, it has 6 O at 1.92 to 2.17 Å, where Rh had 6 O at 1.99 to 2.11 Å. At a charge of −1, with five unpaired electrons and 93% of the atoms' spin on one Mn, it has 6 O at 2.03 to 2.18 Å, where Rh had 6 O at 1.99 to 2.11 Å.", "In HSE06 some of the charge is in a band at a charge of +2, so that state is left out.", "At a charge of −2 the run of a structure that isn't among the stable ones in r²SCAN didn't finish soundly, and is left out.", "At a charge of −1, HSE06 leaves a force of 0.9 eV/Å, net of any in the perfect cell, on an atom, so that state might gain up to some tenths of an eV by relaxing.", "Where Mn has a partly filled d or f shell, its levels are less sure, since its structures and spins come from semilocal functionals, and a hybrid too can misplace such a shell. At a charge of −2 a state with four unpaired electrons lay lowest in PBEsol, but had some of its charge in a band. So the one that was kept, with no unpaired electrons, may be an excited state, and that charge more stable than it seems.", "The remaining notes are on the crystal's structure and ground state.", "In our tests on compounds of Rh, Ir, Pd, Pt or Au with oxygen or a halogen, so narrow a gap in r²SCAN was typically 45 to 65% narrower than HSE06's, which may itself be too wide."]}, "run_times": {"this_property": ["Our DFT code, r²SCAN single point (20 atoms, 54 k-points): 7 s on 4 vCPUs (AMD EPYC).", "Our DFT code, HSE06 single point with band energies (20 atoms, 90 k-points, bands at 4 k-points): 3.0 min on 16 vCPUs (AMD EPYC).", "Our DFT code, r²SCAN single point with band energies (20 atoms, 96 k-points, bands at 4 k-points): 13 s on 4 vCPUs (AMD EPYC).", "Our DFT code, r²SCAN DFPT Γ-point phonons, permittivity and Born charges with their ground state (20 atoms, 120 k-points, further k-points of its own for the field's response): 73 s on 16 vCPUs (AMD EPYC).", "pydefect, finite-size charge corrections, 42 runs: 2 to 4 s each on 4 vCPUs, summing to 99 s.", "Its runs, timed or not, include those on the perfect crystal, and the semilocal search for the defect's structures."]}}